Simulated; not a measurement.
{"formula": "BaTiP2S8", "space_group": "P-3", "property": "effective masses", "method": {"name": "r²SCAN without spin–orbit coupling or phonons, as the bare bands' conductivity masses, averaged over each edge's carriers at 300 K", "program": "The DFT code and BoltzTraP2 26.3.1", "known_error": "In our tests against HSE06 with spin–orbit coupling, r²SCAN's mean masses were 8% off for the electrons of 12 semiconductors and 13% off for the holes of nine, which were mostly too light."}, "notes": ["A carrier's mass is the harmonic mean over directions.", "The distance to the next band is the least at one k-point, among the states within 0.1 eV of the edge.", "Coordinates of k are in the reciprocal axes of the conventional cell."], "structure": {"cell": {"a": 5.967, "c": 8.64}, "sites": [["Ba", "1a", 0, 0, 0], ["Ti", "1b", 0, 0, 0.5], ["P", "2d", "1/3", "2/3", 0.2654], ["S", "2d", "1/3", "2/3", 0.0348], ["S", "6g", 0.0023, 0.3305, 0.3336]], "relaxed_in": "r²SCAN", "starting_structure": "a calculated one from the Alexandria database"}, "values": {"electron_mass_mₑ": 2.8, "electron_masses_by_direction_mₑ": {"in the ab plane": 2.2, "along c": 6.2}, "electron_density_of_states_mass_mₑ": 8.2, "effective_density_of_conduction_states_at_300_K_per_cm3": 5.9e+20, "conduction_bottom_at": "near k = (0.48, −0.11, 0.24)", "distance_to_the_next_conduction_band_eV": 0.0, "hole_mass_mₑ": 1.2, "hole_masses_by_direction_mₑ": {"in the ab plane": 1.0, "along c": 1.8}, "hole_density_of_states_mass_mₑ": 1.9, "effective_density_of_valence_states_at_300_K_per_cm3": 6.6e+19, "valence_top_at": "near k = (0.33, 0.33, 0.17)", "distance_to_the_next_valence_band_eV": 0.49}, "ground_state": {"method": "r²SCAN", "program": "dft", "energy_above_hull_meV_per_atom": 80, "magnetic_order": "none"}, "notes_on_the_results": {"notes": ["The remaining notes are on the crystal's structure and ground state.", "At its size, the gap in r²SCAN is typically 20 to 40% too narrow, by our tests, and can be under half the real one."]}, "run_times": {"this_property": ["r²SCAN single point with band energies, 3 runs (12 atoms, 81 k-points): from 9 s (bands at 1 k-point) to 13 s (bands at 26 k-points) on 4 vCPUs (AMD EPYC), summing to 35 s.", "r²SCAN single point with band energies, 4 runs (12 atoms, 81 k-points): from 10 s (bands at 265 k-points) to 15 s (bands at 320 k-points) on 16 vCPUs (AMD EPYC), summing to 51 s.", "BoltzTraP2, band interpolation and Boltzmann transport (12 atoms, 7 bands, 557 irreducible k-points): 16 s on 4 vCPUs (AMD EPYC).", "Together these used 17 vCPU-minutes."]}}